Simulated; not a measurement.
{"formula": "C30H28N6NiO4S2", "space_group": "P-1", "property": "Bader charges", "method": {"name": "r²SCAN+rVV10, with Bader's analysis of the density", "program": "our DFT code", "known_error": "In our tests on over 100 crystals, our DFT code's and VASP's mean charges of an element differed by 0.01 e in the median, and by about 0.3 e at most, in perchlorates, where our DFT code's match a calculation with all the electrons."}, "notes": ["Sites are numbered by element in the order of the structure's list, and are given only where an element's atoms differ by 0.05 e or more.", "A Bader charge is not an oxidation state: in a salt it's usually smaller, and in an alloy it also counts how the atoms share the space.", "Our own script averages the atoms' charges, and gives any maximum of the density on a bond between two like atoms of a non-metal or metalloid to those atoms."], "caution": "The crystal's structure or ground state is in some doubt; see the notes after the results.", "structure": {"cell": {"a": 6.749, "b": 7.454, "c": 14.082, "alpha": 99.85, "beta": 92.76, "gamma": 103.81}, "sites": [["N", "2i", 0.0435, 0.8466, 0.0907], ["N", "2i", 0.0591, 0.155, 0.8264], ["N", "2i", 0.3506, 0.0811, 0.7639], ["H", "2i", 0.0588, 0.4383, 0.7832], ["H", "2i", 0.0321, 0.12, 0.6487], ["H", "2i", 0.0655, 0.2181, 0.49], ["H", "2i", 0.115, 0.5186, 0.6289], ["H", "2i", 0.2008, 0.0812, 0.2656], ["H", "2i", 0.2349, 0.758, 0.6233], ["H", "2i", 0.2515, 0.7449, 0.016], ["H", "2i", 0.2714, 0.6705, 0.7307], ["H", "2i", 0.2842, 0.7084, 0.4723], ["H", "2i", 0.3186, 0.8146, 0.3168], ["H", "2i", 0.4056, 0.3089, 0.4291], ["H", "2i", 0.4711, 0.0292, 0.7803], ["H", "2i", 0.4701, 0.5909, 0.0579], ["H", "2i", 0.454, 0.6769, 0.8757], ["Ni", "1a", 0, 0, 0], ["C", "2i", 0.0717, 0.5088, 0.1965], ["C", "2i", 0.1181, 0.3632, 0.2348], ["C", "2i", 0.1634, 0.7325, 0.0778], ["C", "2i", 0.1627, 0.663, 0.6693], ["C", "2i", 0.181, 0.1566, 0.6219], ["C", "2i", 0.2015, 0.2135, 0.5329], ["C", "2i", 0.1976, 0.5904, 0.1302], ["C", "2i", 0.2182, 0.0846, 0.8332], ["C", "2i", 0.2882, 0.2946, 0.2075], ["C", "2i", 0.3549, 0.1457, 0.6763], ["C", "2i", 0.3705, 0.5242, 0.1067], ["C", "2i", 0.3922, 0.2628, 0.4979], ["C", "2i", 0.4165, 0.3785, 0.145], ["C", "2i", 0.4351, 0.7479, 0.4473], ["C", "2i", 0.4534, 0.8077, 0.3597], ["O", "2i", 0.0103, 0.2733, 0.2994], ["O", "2i", 0.3275, 0.1478, 0.2438], ["S", "2i", 0.2803, 0.9961, 0.9333]], "relaxed_in": "r²SCAN+rVV10", "starting_structure": "a measured one from the Crystallography Open Database"}, "values": {"mean_charges_e": {"N": -1.01, "H": 0.13, "Ni": 0.76, "C": 0.22, "O": -1.18, "S": -0.16}, "charges_of_unlike_sites_e": {"N1": -0.86, "N2": -0.84, "N3": -1.33, "H1": 0.11, "H2": 0.06, "H3": 0.04, "H4": 0.04, "H5": 0.61, "H6": 0.05, "H7": 0.09, "H8": 0.05, "H9": 0.03, "H10": 0.05, "H11": 0.06, "H12": 0.47, "H13": 0.06, "H14": 0.08, "C1": -0.01, "C2": 0.53, "C3": 0.61, "C4": 0.45, "C5": -0.02, "C6": -0.04, "C7": 0.01, "C8": 1.01, "C9": 0.53, "C10": 0.39, "C11": -0.03, "C12": -0.03, "C13": 0.0, "C14": -0.02, "C15": -0.02}, "mean_basin_volumes_Å3": {"N": 12.4, "H": 5.9, "Ni": 13.5, "C": 10.2, "O": 14.4, "S": 25.3}}, "ground_state": {"method": "r²SCAN+rVV10", "program": "our DFT code", "energy_above_hull_meV_per_atom": 245, "magnetic_order": "none"}, "notes_on_the_results": {"notes": ["The remaining notes are on the crystal's structure and ground state.", "Its volume ends 5% smaller than in the measured structure from which it began. The calculation leaves out thermal and zero-point expansion.", "In our tests on crystals of molecules, so narrow a gap in r²SCAN+rVV10 was typically 40 to 50% narrower than HSE06's."]}, "run_times": {"this_property": ["Our DFT code, r²SCAN+rVV10 single point with Bader charges (71 atoms, 72 k-points): 31 s on 16 vCPUs (AMD EPYC)."]}}